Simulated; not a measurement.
{"formula": "Rb3GdV2O8", "space_group": "P-3m1", "property": "magnetocrystalline anisotropy and orbital moments", "method": {"name": "r²SCAN with spin–orbit coupling, in the projected form, by second variation, and then self-consistently", "program": "dft", "known_error": "On insulators of Gd and Eu in our tests, the results that passed our checks missed the measured anisotropy by up to 0.4 meV for each such atom. r²SCAN has no unique form for spins that can tilt. On 60 random magnets with small cells, in the DFT code but with older PAW data and coarser k-meshes, the spin–orbit part in its multicollinear form, which we trust less, differed from the projected form's by a median of 21%, and had the other sign for 6."}, "notes": ["These values belong to the calculated collinear order, which may well not be the real one, and another order would have others.", "A half-filled f shell has next to no orbital moment, so its own anisotropy is small. In our tests on gadolinium and on compounds of it and of europium, the results that passed our checks missed the measured anisotropy by up to 0.4 meV for each such atom in insulators, in r²SCAN, and by up to 1.8 in metals, in PBEsol.", "The anisotropy is for 0 K, and includes the dipolar energy. We haven't tested the orbital moments against measurements.", "The remaining notes are on the crystal's structure and ground state.", "In a wide-gap oxide of Ti, V, Nb, Ta, Mo or W, the gap in r²SCAN is typically 0 to 15% below the measured edge of absorption, by our tests.", "r²SCAN can choose the wrong magnetic order, or give one to a crystal that really has none."], "caution": "Some of these results are doubtful; see the notes after them.", "structure": {"cell": {"a": 6.038, "c": 7.866}, "sites": [["Rb", "1a", 0, 0, 0], ["Rb", "2d", "1/3", "2/3", 0.303], ["Gd", "1b", 0, 0, 0.5], ["V", "2d", "1/3", "2/3", 0.7473], ["O", "2d", "1/3", "2/3", 0.9568], ["O", "6i", 0.1771, 0.8229, 0.6721]], "relaxed_in": "r²SCAN", "starting_structure": "a calculated one, made by putting other elements into a structure from the Materials Project or the Crystallography Open Database and relaxing it with the learned potential PET-OMat"}, "values": {"anisotropy_constant_MJ_per_m3": -0.018, "anisotropy_energy_meV_per_magnetic_atom": -0.028, "easy_plane_at_right_angles_to": "c", "direction_is_clear_of_the_known_error": false, "spin_magnetisation_T": 0.33, "orbital_moments_μB": {"spins along c": {"Gd": 0.016}, "spins along a": {"Gd": 0.016}}}, "ground_state": {"method": "r²SCAN", "program": "dft", "energy_above_hull_meV_per_atom": 0, "magnetic_order": "ferromagnetic", "kind_of_order_is_decided_in_this_method": false}, "notes_on_the_results": {"notes": ["Spin–orbit coupling is added to the collinear state by second variation, and then self-consistently. In r²SCAN the spin moments within atomic spheres are Gd 6.85 μB. Without spin–orbit coupling, and on a rough k-mesh, the gap is about 3.8 eV. With the coupling, the narrowest in the self-consistent runs is 3.75 eV.", "The spins come out lying in the plane at right angles to c. Along c they cost 0.0280 meV per magnetic atom more, so K = −0.0180 MJ/m³. K is less than semilocal functionals can miss by for half-filled f shells, so which direction is easier isn't settled.", "In meV per magnetic atom, the energy along a less that along c is made of +0.0019 from spin–orbit coupling in second variation, +0.0017 from making it self-consistent and −0.0316 from the dipolar fields between the atoms (without a sample's shape). Half the change in each element's spin–orbit energy is Rb +0.0016, Gd +0.0170, V −0.0109, O −0.0019. That splits what two elements cause together equally between them, and would add up to the first part if second order were exact. Here the shares add up to +0.0058, which is far from it, so they are at best a rough guide to which element causes the anisotropy.", "Orbital moments are means over a site's atoms, projected on orthogonalised (Löwdin) atomic orbitals, in second variation, and positive where parallel to the atom's spin.", "The anisotropy field 2|K|/M would be 0.138 T, but no field, magnetic hardness or energy product is given as a value, since K's sign isn't settled.", "The dipolar part is summed over the spin density of the run without spin–orbit coupling. It leaves out each atom's field on itself, taking an atom to be all the points that lie nearest to it. With touching spheres as the atoms, it would be −0.0322 meV per magnetic atom, in place of −0.0316.", "In its projected form, r²SCAN sees the spin density only along the direction that is being tested, so a tilt of the spins away from that direction has no exchange field.", "The finest k-mesh has 288 points, with a smearing of 0.05 eV. The directions are compared by their free energies at that smearing. The PAW data and the cutoff, of 594 eV, are the defaults of the DFT code.", "The remaining notes are on the crystal's structure and ground state.", "The magnetic order is undecided, since the lowest states are too close to rank with confidence.", "The gap depends on the order: in r²SCAN and on the same k-points, another state, with opposed spins and no net moment, has a gap that is 0.05 eV wider."]}, "run_times": {"this_property": ["r²SCAN single point (14 atoms, 36 k-points, spin-polarised): 15 s on 8 vCPUs (Intel Xeon).", "NumPy and SciPy, dipolar sum over the spin density: 10 s on 8 vCPUs (Intel Xeon).", "r²SCAN single point with force-theorem magnetic anisotropy, continued from the converged state, 2 runs (14 atoms, 36 k-points, spin-polarised): 40 s and 89 s (288-point k-mesh for the non-self-consistent bands) on 8 vCPUs (Intel Xeon).", "r²SCAN+SOC single point, 2 runs (14 atoms, 288 k-points, non-collinear): 1.9 to 4.7 min each on 8 vCPUs (Intel Xeon).", "Together these used 73 vCPU-minutes."]}}